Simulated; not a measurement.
{"material": "amorphous SiO₂/largely crystalline HfO₂ with an oxide layer of 50% Sn and 50% W, at 10.9×10¹⁴ cations/cm²", "family": "thinner and thicker dipole layers between amorphous silica and largely crystalline hafnia", "design": {"dopant": "W", "codopant": "Sn", "share": 50, "cations": 12}, "added_cations_1e14_per_cm2": {"Sn": 5.44, "W": 5.44}, "method": "Learned potentials made this structure. NEP89 quenched the two films, and PET-MAD relaxed them, and then, with every mass set to 25 u, melted the middle of the stack at 5000 K, held it at 3200 K for 4.5 ps, cooled it to 1400 K in 9 ps and then to 100 K, and relaxed it. r²SCAN at 500 eV (PAW, Γ point, dipole correction) then relaxed it for up to 12 steps, towards 0.12 eV/Å. Atoms tagged 0 stayed where the potentials put them, and those tagged 2 moved as one body. The undoped stacks' and crystalline oxides' values were calculated beforehand in the DFT code, with the same PAW files. A threshold shift is the vacuum step of a blank, which is the same stack with a layer of HfO₂, less this stack's. The blank's layer has as many cations as this one. What HSE06 adds to the blank is taken from a blank with eight. No cell was tested for whether bonds still join the silica to the hafnia.", "check_against_measurements": "At this dose the method failed its check. With La, Al and Y, mean shifts from the blank were 0.37 V off, where predicting no shift gives 0.29, though the three came out in the measured order. From the stack with no layer, which wasn't the check's zero, they were 0.20 V off. The measured values were interpolated or scaled from other doses, and the other elements and quantities are unchecked at this one. No measured shift was compared for Sn. No measured shift was compared for W.", "limits": "There is no silicon channel, gate metal or fixed charge, and the layer was put at the interface by hand. The potentials have no explicit long-range electrostatics. PET-MAD's energies favour large dipoles more than r²SCAN's do, so it probably exaggerates differences between layers. The slab's free faces can set its gap. The melt's height is fixed by an assumed volume for each oxide, which the added thickness mostly repeats.", "note": "This is one small glass. Its step scatters from glass to glass by 0.6 to 1.2 V, depending on the layer, so only the mean of many is a prediction. A state's shares are as the DFT code divides it among the atoms, and another division would give other shares.", "zero_of_the_shifts": "The blank only adds HfO₂ to HfO₂, which should shift nothing, yet its vacuum step lies 0.41 ± 0.05 V from that of the stack with no layer, for an unknown cause. So the zero of these shifts is unsure by about that much, and those from the blank were mostly more negative than the measured ones.", "threshold_shift_of_all_cells_V": {"mean": -0.424, "standard_error": 0.084, "cells": 115, "mean_from_the_stack_with_no_layer": -0.031}, "r2SCAN": {"vacuum_step_hafnia_less_silica_eV": 0.055, "slab_gap_eV": 2.184, "highest_filled_state_shares": {"O": 0.95, "Si": 0.0, "Hf": 0.05, "Sn": 0.0, "W": 0.0}, "lowest_empty_state_shares": {"O": 0.43, "Si": 0.0, "Hf": 0.03, "Sn": 0.16, "W": 0.38}, "threshold_shift_V": -1.58, "largest_force_left_eV_per_angstrom": 0.1, "dopants": {"Sn": {"effective_coordination_number": 5.04, "oxygen_bond_angstrom": 2.041, "share_of_its_oxygens_on_Si": 0.33, "share_of_its_oxygens_on_Hf": 0.33}, "W": {"effective_coordination_number": 4.34, "oxygen_bond_angstrom": 1.822, "share_of_its_oxygens_on_Si": 0.19, "share_of_its_oxygens_on_Hf": 0.3}}, "Si_O_Si_bridges": 40, "oxygens_on_one_Si": 16, "O_O_bonds": 0}, "structure_from_the_learned_potentials": {"cell_angstrom": [10.5, 10.5, 32.0], "elements": "O O Si Si O O O O O Si O O O Si Si Si O O Si O Si O O Si O Si O Si O O O O O O O Si Si O Si O Si Si Si O O O Si Si O Si O O O O Si O O Si O O O O O O Si O O O O O Si O Hf O O O O Hf Hf Hf O O O O O Hf O Hf O Hf O O O O Hf Hf O O Hf O O O Hf Hf Hf O O O O Hf O O Hf O O Hf Hf O O O O O O O O Hf O Hf O O O O Hf O O O Hf Hf O Hf O O Hf O O O O O Sn O O O W O O Sn W O Sn O O W O O O O O O O W O O W O Sn O W Sn O O Sn O O O O O", "tags": "010111000101001111101011001110110110000000100001010000011011101101010011221212221111212121112222121211121222112221121122122111121112122122211212111111111111111111111111111111111111111111", "positions_angstrom": [[4.548, 9.423, 6.36], [9.992, 3.592, 9.318], [1.286, 8.733, 8.969], [0.924, 2.866, 9.616], [3.092, 10.303, 12.185], [3.696, 2.002, 10.996], [8.358, 1.677, 8.53], [8.595, 7.397, 7.823], [8.01, 4.345, 7.635], [8.509, 9.198, 11.548], [7.079, 8.586, 5.87], [0.88, 1.904, 10.939], [4.397, 6.359, 8.747], [4.321, 5.8, 7.25], [5.501, 8.89, 15.128], [6.655, 0.409, 13.274], [6.361, 7.634, 14.537], [2.879, 2.019, 13.54], [9.086, 5.154, 17.501], [0.946, 1.65, 8.512], [9.306, 7.336, 9.284], [2.76, 8.645, 8.281], [5.961, 1.43, 9.78], [3.76, 1.267, 12.432], [8.089, 6.135, 5.644], [7.242, 4.876, 6.291], [4.133, 9.116, 14.268], [4.606, 2.324, 9.722], [7.122, 9.858, 12.112], [6.336, 0.711, 5.388], [8.603, 8.623, 10.026], [2.144, 4.038, 9.548], [6.229, 2.314, 7.427], [9.502, 10.474, 11.462], [6.327, 6.153, 11.852], [0.662, 1.818, 6.901], [0.393, 9.435, 6.294], [3.767, 2.085, 8.362], [6.037, 2.273, 5.83], [2.039, 2.406, 6.325], [8.977, 3.139, 8.099], [6.831, 1.205, 8.428], [0.562, 0.345, 11.339], [0.237, 0.528, 5.995], [6.647, 10.227, 7.807], [4.456, 2.57, 5.689], [3.451, 2.866, 6.944], [3.129, 8.951, 13.053], [1.895, 8.942, 5.852], [3.588, 4.938, 9.636], [9.952, 2.892, 6.816], [6.951, 3.549, 5.318], [3.434, 4.455, 7.227], [9.718, 8.455, 5.701], [8.378, 7.651, 6.236], [4.863, 3.93, 9.682], [8.314, 5.592, 14.065], [3.227, 8.516, 6.707], [0.819, 0.468, 13.006], [1.828, 9.153, 15.924], [6.396, 10.221, 14.721], [3.613, 6.975, 6.38], [0.685, 2.814, 18.053], [8.806, 7.919, 12.522], [6.135, 9.835, 6.31], [8.929, 6.054, 10.181], [0.512, 7.299, 9.146], [6.074, 3.79, 13.778], [0.296, 9.447, 7.907], [5.799, 5.492, 6.684], [1.127, 7.997, 15.005], [1.229, 9.683, 10.345], [1.517, 0.179, 25.152], [5.351, 8.933, 24.673], [9.056, 7.91, 22.354], [0.148, 0.182, 26.625], [1.308, 7.34, 23.074], [9.354, 1.928, 26.252], [1.516, 7.179, 25.151], [9.354, 8.927, 26.255], [2.743, 4.428, 20.331], [8.426, 3.982, 12.2], [1.338, 0.273, 23.104], [5.627, 3.834, 18.641], [5.397, 7.182, 26.631], [9.743, 0.391, 19.992], [8.208, 0.178, 26.68], [5.509, 5.26, 22.515], [2.628, 1.929, 24.868], [8.827, 5.722, 22.344], [4.157, 3.462, 22.372], [0.813, 1.694, 20.879], [0.149, 7.181, 26.626], [8.208, 3.679, 26.679], [4.101, 8.927, 26.256], [6.765, 7.179, 25.157], [2.274, 7.112, 20.531], [0.101, 5.434, 24.668], [0.28, 9.158, 22.608], [7.876, 1.929, 24.869], [6.599, 7.722, 19.055], [6.647, 0.264, 23.028], [10.155, 2.134, 22.544], [1.516, 3.679, 25.151], [4.338, 7.468, 20.494], [8.208, 7.178, 26.682], [5.397, 0.18, 26.63], [7.877, 5.43, 24.868], [9.359, 0.154, 22.295], [5.503, 1.899, 22.528], [7.879, 8.928, 24.869], [5.397, 3.68, 26.631], [4.1, 5.428, 26.257], [2.929, 4.39, 17.571], [1.476, 3.622, 22.728], [4.101, 1.927, 26.258], [7.378, 9.103, 22.116], [6.876, 6.763, 22.929], [0.102, 8.933, 24.668], [5.35, 5.433, 24.674], [3.844, 6.439, 22.385], [0.148, 3.68, 26.624], [2.956, 3.68, 26.679], [5.582, 8.69, 21.383], [7.597, 5.012, 20.945], [2.605, 2.571, 21.312], [6.586, 3.576, 23.033], [6.766, 0.178, 25.158], [10.307, 1.257, 15.519], [9.312, 3.886, 22.84], [8.48, 3.81, 18.255], [2.956, 0.178, 26.68], [1.926, 5.772, 22.043], [0.101, 1.934, 24.666], [2.63, 8.929, 24.865], [7.983, 6.09, 16.878], [9.353, 5.428, 26.253], [6.765, 3.679, 25.157], [5.35, 1.934, 24.673], [1.375, 5.57, 17.064], [1.717, 7.406, 17.994], [2.955, 7.178, 26.678], [0.416, 7.48, 19.625], [2.628, 5.429, 24.867], [4.177, 6.444, 18.512], [5.124, 5.506, 20.514], [1.694, 6.512, 15.416], [10.178, 4.511, 16.435], [8.174, 7.265, 15.279], [10.225, 5.903, 18.408], [3.942, 0.956, 21.412], [0.41, 3.214, 13.788], [4.611, 6.283, 12.334], [7.957, 9.833, 20.336], [6.285, 10.436, 18.478], [7.436, 3.304, 19.937], [4.124, 4.732, 18.999], [4.911, 8.607, 16.604], [3.127, 8.909, 17.414], [5.295, 1.119, 12.812], [1.111, 0.273, 18.316], [2.075, 1.647, 17.8], [10.492, 6.02, 21.123], [8.856, 2.157, 20.752], [10.024, 7.953, 15.122], [1.708, 8.313, 13.473], [8.9, 0.95, 18.234], [4.202, 5.812, 13.904], [6.046, 1.975, 20.495], [7.524, 9.038, 18.44], [3.645, 0.424, 17.621], [3.954, 7.946, 12.027], [1.114, 1.758, 14.303], [2.183, 1.938, 15.991], [4.675, 0.507, 19.501], [3.243, 2.207, 19.23], [7.733, 3.452, 13.844], [9.424, 2.352, 16.958], [3.455, 5.445, 11.184], [9.347, 8.566, 18.766], [8.368, 5.999, 12.067], [7.742, 1.625, 13.401], [8.124, 3.114, 15.613], [7.707, 8.784, 16.651], [0.511, 9.269, 20.596], [3.771, 9.116, 19.358]]}, "structure_after_r2SCAN": {"cell_angstrom": [10.5, 10.5, 32.0], "elements": "O O Si Si O O O O O Si O O O Si Si Si O O Si O Si O O Si O Si O Si O O O O O O O Si Si O Si O Si Si Si O O O Si Si O Si O O O O Si O O Si O O O O O O Si O O O O O Si O Hf O O O O Hf Hf Hf O O O O O Hf O Hf O Hf O O O O Hf Hf O O Hf O O O Hf Hf Hf O O O O Hf O O Hf O O Hf Hf O O O O O O O O Hf O Hf O O O O Hf O O O Hf Hf O Hf O O Hf O O O O O Sn O O O W O O Sn W O Sn O O W O O O O O O O W O O W O Sn O W Sn O O Sn O O O O O", "tags": "010111000101001111101011001110110110000000100001010000011011101101010011221212221111212121112222121211121222112221121122122111121112122122211212111111111111111111111111111111111111111111", "positions_angstrom": [[4.548, 9.423, 6.36], [10.014, 3.592, 9.305], [1.286, 8.733, 8.969], [0.962, 2.892, 9.604], [3.676, 10.3, 12.021], [3.866, 2.146, 11.063], [8.358, 1.677, 8.53], [8.595, 7.397, 7.823], [8.01, 4.345, 7.635], [8.782, 9.221, 11.556], [7.079, 8.586, 5.87], [1.03, 1.942, 10.92], [4.397, 6.359, 8.747], [4.321, 5.8, 7.25], [6.07, 8.978, 15.042], [7.076, 0.542, 13.248], [7.021, 7.781, 14.501], [3.44, 1.861, 13.648], [9.821, 5.293, 17.47], [0.946, 1.65, 8.512], [9.327, 7.357, 9.271], [2.76, 8.645, 8.281], [5.971, 1.431, 9.767], [4.222, 1.284, 12.386], [8.089, 6.135, 5.644], [7.242, 4.876, 6.291], [4.759, 9.09, 14.077], [4.651, 2.367, 9.692], [7.426, 9.889, 12.147], [6.336, 0.711, 5.388], [8.754, 8.7, 10.013], [2.182, 4.077, 9.542], [6.229, 2.314, 7.427], [9.777, 10.487, 11.547], [6.636, 5.978, 11.82], [0.662, 1.818, 6.901], [0.393, 9.435, 6.294], [3.767, 2.085, 8.362], [6.037, 2.273, 5.83], [2.039, 2.406, 6.325], [8.977, 3.139, 8.099], [6.831, 1.205, 8.428], [0.815, 0.374, 11.35], [0.237, 0.528, 5.995], [6.647, 10.227, 7.807], [4.456, 2.57, 5.689], [3.451, 2.866, 6.944], [3.724, 8.958, 12.896], [1.895, 8.942, 5.852], [3.637, 4.954, 9.64], [9.952, 2.892, 6.816], [6.951, 3.549, 5.318], [3.434, 4.455, 7.227], [9.718, 8.455, 5.701], [8.378, 7.651, 6.236], [4.928, 3.962, 9.571], [8.846, 5.68, 14.076], [3.227, 8.516, 6.707], [1.293, 0.472, 12.946], [2.464, 9.304, 15.771], [6.821, 10.406, 14.71], [3.613, 6.975, 6.38], [1.376, 2.897, 18.105], [9.168, 7.925, 12.458], [6.135, 9.835, 6.31], [8.938, 6.078, 10.15], [0.512, 7.299, 9.146], [6.628, 3.869, 13.955], [0.296, 9.447, 7.907], [5.799, 5.492, 6.684], [1.741, 8.128, 14.897], [1.398, 9.697, 10.323], [2.297, 0.426, 25.067], [6.132, 9.18, 24.588], [9.816, 8.139, 22.268], [0.928, 0.43, 26.54], [2.075, 7.578, 22.982], [10.134, 2.176, 26.167], [2.296, 7.426, 25.066], [10.134, 9.174, 26.17], [3.532, 4.603, 20.241], [8.928, 4.027, 12.234], [2.127, 0.506, 23.013], [6.359, 4.056, 18.6], [6.177, 7.429, 26.546], [10.475, 0.594, 19.981], [8.989, 0.426, 26.595], [6.233, 5.482, 22.445], [3.409, 2.176, 24.783], [9.566, 5.952, 22.297], [4.927, 3.69, 22.297], [1.582, 1.907, 20.818], [0.929, 7.429, 26.54], [8.988, 3.927, 26.594], [4.881, 9.175, 26.171], [7.545, 7.426, 25.072], [2.993, 7.29, 20.436], [0.881, 5.682, 24.582], [1.052, 9.395, 22.537], [8.657, 2.176, 24.783], [7.372, 7.911, 18.991], [7.428, 0.493, 22.939], [10.928, 2.381, 22.477], [2.296, 3.926, 25.066], [5.045, 7.706, 20.432], [8.988, 7.425, 26.596], [6.177, 0.428, 26.544], [8.658, 5.677, 24.782], [10.141, 0.398, 22.208], [6.281, 2.125, 22.469], [8.659, 9.176, 24.784], [6.177, 3.928, 26.546], [4.881, 5.676, 26.172], [3.684, 4.624, 17.508], [2.246, 3.844, 22.655], [4.882, 2.175, 26.172], [8.089, 9.29, 22.056], [7.603, 7.032, 22.826], [0.882, 9.18, 24.583], [6.131, 5.681, 24.588], [4.575, 6.67, 22.3], [0.928, 3.928, 26.538], [3.736, 3.927, 26.594], [6.291, 8.995, 21.242], [8.363, 5.253, 20.866], [3.373, 2.76, 21.252], [7.359, 3.819, 22.936], [7.546, 0.425, 25.072], [10.856, 1.274, 15.527], [10.077, 4.126, 22.78], [9.194, 3.966, 18.219], [3.737, 0.426, 26.594], [2.658, 5.986, 21.983], [0.881, 2.181, 24.581], [3.41, 9.176, 24.78], [8.726, 6.229, 16.84], [10.133, 5.676, 26.168], [7.545, 3.927, 25.072], [6.13, 2.182, 24.588], [2.091, 5.728, 17.006], [2.402, 7.586, 17.898], [3.736, 7.426, 26.593], [1.128, 7.66, 19.578], [3.409, 5.676, 24.781], [4.914, 6.72, 18.458], [5.872, 5.768, 20.446], [2.284, 6.649, 15.339], [10.898, 4.589, 16.42], [8.814, 7.413, 15.254], [10.964, 6.05, 18.354], [4.72, 1.162, 21.389], [1.01, 3.201, 13.753], [4.921, 6.205, 12.237], [8.709, 10.016, 20.277], [6.962, 10.587, 18.421], [8.177, 3.522, 19.925], [4.881, 4.998, 18.927], [5.467, 8.683, 16.496], [3.736, 9.1, 17.337], [5.786, 1.308, 12.671], [1.819, 0.338, 18.241], [2.765, 1.738, 17.762], [11.234, 6.207, 21.069], [9.628, 2.398, 20.688], [10.636, 8.116, 14.95], [2.304, 8.355, 13.345], [9.575, 1.078, 18.212], [4.595, 5.903, 13.862], [6.818, 2.166, 20.433], [8.274, 9.238, 18.379], [4.33, 0.587, 17.47], [4.467, 7.91, 11.843], [1.644, 1.727, 14.298], [2.702, 2.081, 15.963], [5.397, 0.658, 19.478], [3.956, 2.285, 19.185], [8.28, 3.496, 13.902], [10.137, 2.491, 16.982], [3.61, 5.394, 11.215], [10.072, 8.711, 18.671], [8.678, 6.012, 12.094], [8.225, 1.694, 13.386], [8.805, 3.162, 15.616], [8.392, 8.963, 16.578], [1.238, 9.457, 20.517], [4.403, 9.344, 19.285]]}, "run_times": ["melt and quench of 2 cells with the learned potential PET-MAD, 64 runs (186 atoms): 2,515 to 9,291 s each on 4 vCPUs (AMD EPYC, Intel Xeon).", "r²SCAN relaxation, 127 runs (186 atoms): 167 to 864 s each on 16 vCPUs (AMD EPYC, Intel Xeon).", "HSE06 single point, 4 runs (186 atoms): 613 to 890 s each on 16 vCPUs (AMD EPYC)."]}